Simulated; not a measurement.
{"formula": "TbN", "space_group": "Fm-3m", "property": "the elastic constants, and the bulk, shear and Young's moduli", "method": {"name": "small strains, starting from the crystal as relaxed in PBE", "program": "our DFT code", "run_in": "PBE", "as_run": ["Our DFT code strained the relaxed crystal, in PBE."], "in_general": "The cell is strained slightly along each independent direction, its atoms are relaxed, and the elastic constants are read from the stresses, in the ground state's own method and magnetic order. The moduli are Hill's means for a dense polycrystal at 0 K. They say how a perfect crystal gives at first, and nothing of when it yields or breaks. Our DFT code, VASP or ABINIT gives the forces and stresses, and our own scripts fit the constants to them. Outside our DFT code they also relax the atoms, and they correct VASP's stress for its cutoff.", "caveats": ["Our PAW files hold the 4f electrons of Tb in the core, as those of a trivalent ion, so its 4f moments and levels are left out unless a method treats that shell by name."]}, "notes": ["Our DFT code strained the relaxed crystal, in PBE."], "values": {"bulk_modulus_in_GPa": 159, "shear_modulus_in_GPa": 121, "Young's_modulus_in_GPa": 289}, "structure": {"cell": {"a": 4.947}, "sites": [["Tb", "4a", 0, 0, 0], ["N", "4b", 0.5, 0.5, 0.5]], "relaxed_in": "PBE", "starting_structure": "a measured one from the Crystallography Open Database"}, "notes_on_the_results": {"notes": ["Elastic constants in GPa (atoms relaxed under strains of about 2%): C₁₁ = 325, C₁₂ = 76.3, C₄₄ = 118.", "A polycrystal, by Hill's mean: bulk modulus 159 GPa, shear modulus 121 GPa, Young's modulus 289 GPa, Poisson's ratio 0.20."]}, "run_times": {"this_calculation": ["Our DFT code, PBE relaxation in a fixed cell for the elastic constants, 2 runs (2 atoms, 23×23×23 k-mesh, 1 step): 5 to 6 s each on 16 vCPUs."]}}